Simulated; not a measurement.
{"formula": "Rb2SCl4", "space_group": "I4/mmm", "property": "band gap", "method": {"name": "HSE06, without phonons or spin–orbit coupling, but for the values that name the coupling", "program": "dft", "known_error": "In our tests on 150 semiconductors to which it gave 1 to 4 eV, HSE06 missed the measured gap by 0.3 eV on average, and was up to about 1 eV too narrow in ionic ones."}, "notes": ["HSE06's band edges were sought on its k-mesh, at points where the ground state's bands lie at or near their edges, and where its own levels pointed to a narrower gap. So a place that symmetry doesn't fix is usually taken from those bands, and is only rough.", "Coordinates of k are in the reciprocal axes of the conventional cell."], "structure": {"cell": {"a": 7.112, "c": 8.671}, "sites": [["Rb", "4d", 0, 0.5, 0.25], ["S", "2a", 0, 0, 0], ["Cl", "8h", 0.2354, 0.2354, 0]], "relaxed_in": "r²SCAN+rVV10", "starting_structure": "a calculated one from the Alexandria database"}, "values": {"band_gap_eV": 3.49, "gap_type": "indirect", "valence_top_at": "zone-boundary point k = (0.5, 0.5, 0.5)", "conduction_bottom_at": "near k = (0.51, 0, 0)", "least_direct_gap_eV": 3.55, "least_direct_gap_at": "near k = (0.51, 0, 0)", "band_gap_with_spin_orbit_eV": 3.49}, "ground_state": {"method": "r²SCAN+rVV10", "program": "dft", "energy_above_hull_meV_per_atom": 67, "band_gap_eV": 2.49, "magnetic_order": "none"}, "notes_on_the_results": {"notes": ["Spin–orbit coupling doesn't change the gap in r²SCAN on this structure, and so is taken not to change HSE06's."]}, "run_times": {"this_property": ["HSE06 single point with band energies (7 atoms, 75 k-points, bands at 5 k-points): 17 s on 16 vCPUs (AMD EPYC).", "r²SCAN single point, 2 runs (7 atoms): 8 s (75 k-points) and 10 s (192 k-points) on 4 vCPUs (Intel Xeon).", "r²SCAN single point with band energies, 2 runs (7 atoms, 75 k-points): 8 s (bands at 12 k-points) and 12 s (bands at 37 k-points) on 4 vCPUs (Intel Xeon).", "r²SCAN+SOC single point with band energies (7 atoms, 75 k-points, with a search for the band edges over many further k-points): 8 s on 16 vCPUs (Intel Xeon).", "Together these used 9.2 vCPU-minutes.", "Of these, the runs added for a study of the band edges with spin–orbit coupling (methods run: r²SCAN, r²SCAN+SOC) used 4.7 vCPU-minutes.", "A calculation may also rest on runs that weren't added for it."]}}